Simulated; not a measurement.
{"material": "amorphous Fe₆₆Co₂₄B₁₀", "nominal_atomic_percent": {"B": 10.0, "Co": 24.0, "Fe": 66.0}, "how_its_cells_were_made": "The learned potential PET-OMat-S 1.0 cooled 4 melts of about 100 atoms (starting temperature 2600 to 2900 K) at 72 to 80 K/ps, with its pressure corrected to DFT's, to 45% of their starting temperature, and then to 300 K in a few ps. VASP, in r²SCAN at one k-point, with collinear spin from a ferromagnetic start, then relaxed each glass's atoms and volume at 0 K. So fast a quench leaves more disorder than a real glass has, and the composition may really crystallise or unmix.", "cell": "Number 3 of 4. One cell's values scatter about the glass's.", "atoms_in_the_cell": {"B": 10, "Co": 24, "Fe": 66}, "structure": {"method": "A learned potential's quench, relaxed in r²SCAN by VASP.", "cubic_cell_side_angstrom": 10.383, "positions_angstrom": {"B": [[9.99, 1.86, 8.6], [7.5, 9.45, 7.61], [10.22, 8.15, 7.97], [4.29, 3.83, 4.39], [5.55, 1.31, 5.76], [4.05, 7.86, 5.41], [9.38, 2.79, 4.67], [2.42, 4.77, 8.23], [9.94, 9.39, 1.2], [3.27, 8.76, 9.75]], "Co": [[8.92, 0.56, 2.31], [6.99, 0.57, 3.47], [2.47, 4.81, 10.31], [6.5, 4.7, 4.78], [1.3, 9.48, 10.28], [3.23, 1.3, 2.74], [4.19, 3.22, 1.14], [1.97, 7.48, 4.44], [6.54, 8.58, 9.07], [1.55, 0.68, 4.65], [0.19, 2.03, 3.15], [3.27, 9.32, 1.44], [9.35, 0.69, 10.36], [2.52, 3.47, 3.59], [6.56, 2.25, 7.67], [2.95, 0.17, 8.59], [1.44, 1.84, 7.25], [4.91, 10.02, 9.97], [1.09, 1.44, 9.84], [5.1, 9.76, 4.91], [9.16, 4.71, 5.23], [3.58, 1.75, 5.04], [3.81, 5.73, 4.49], [7.27, 2.16, 1.15]], "Fe": [[2.8, 2.83, 9.13], [6.05, 6.31, 8.68], [5.06, 2.0, 9.56], [4.37, 8.34, 7.9], [5.56, 0.07, 7.63], [3.09, 1.02, 0.43], [7.06, 0.58, 9.63], [10.3, 9.51, 3.66], [9.54, 0.79, 5.28], [3.1, 9.8, 6.29], [8.1, 4.81, 1.24], [2.6, 6.6, 6.63], [7.2, 0.07, 5.78], [5.28, 3.38, 6.07], [7.95, 3.22, 3.19], [5.77, 7.14, 4.25], [4.95, 7.85, 0.29], [5.5, 2.33, 3.63], [2.96, 9.46, 3.75], [3.96, 1.79, 7.28], [8.55, 0.84, 7.59], [7.3, 4.58, 7.25], [7.73, 8.61, 3.93], [10.18, 7.63, 10.22], [8.34, 7.22, 7.95], [0.37, 10.28, 8.01], [4.64, 4.23, 8.36], [1.86, 8.29, 8.26], [3.82, 7.24, 2.58], [0.77, 4.52, 7.0], [7.65, 6.9, 0.0], [2.31, 7.17, 0.39], [9.95, 7.08, 4.19], [0.93, 8.99, 5.96], [1.34, 5.3, 4.78], [7.8, 6.56, 5.71], [1.14, 8.06, 2.19], [8.98, 8.82, 6.21], [0.13, 5.45, 0.84], [0.92, 2.94, 5.24], [2.2, 5.44, 2.32], [7.97, 5.86, 3.38], [6.28, 8.22, 6.45], [5.53, 4.74, 2.67], [5.08, 6.02, 6.51], [8.21, 2.81, 9.29], [1.68, 3.04, 1.29], [7.44, 9.37, 1.14], [3.55, 6.44, 8.9], [7.46, 2.47, 5.41], [6.42, 6.96, 1.97], [9.0, 7.65, 2.0], [0.01, 6.68, 6.5], [10.25, 4.37, 3.07], [9.65, 2.83, 1.0], [0.9, 6.15, 8.76], [3.01, 3.96, 6.32], [1.13, 0.36, 1.89], [0.52, 3.67, 9.21], [5.42, 9.18, 2.66], [9.35, 3.01, 6.95], [8.86, 9.19, 9.17], [8.92, 5.11, 9.16], [5.33, 0.92, 1.52], [6.4, 4.16, 10.09], [4.6, 5.57, 0.6]]}}, "density": {"method": "The volume that VASP's r²SCAN gave after the learned potential's quench.", "known_error": "Against 31 measured amorphous metals it was 3% high on average, and its root-mean-square error in a change was 9%.", "g_per_cm3": 7.73}}